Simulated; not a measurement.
{"material": "amorphous SiO₂/largely crystalline HfO₂ with an oxide layer of 75% Ta and 25% Cs", "family": "dipole layers between amorphous silica and largely crystalline hafnia", "design": {"dopant": "Ta", "codopant": "Cs", "share": 25}, "added_cations_1e14_per_cm2": {"Cs": 1.81, "Ta": 5.44}, "method": "Learned potentials made this structure. NEP89 quenched the two films, and PET-MAD relaxed them, and then, with every mass set to 25 u, melted the middle of the stack at 5000 K, held it at 3200 K for 4.5 ps, cooled it to 1400 K in 9 ps and then to 100 K, and relaxed it. r²SCAN at 500 eV (PAW, Γ point, dipole correction) then relaxed it for up to 12 steps, towards 0.12 eV/Å. Atoms tagged 0 stayed where the potentials put them, and those tagged 2 moved as one body. The undoped stacks' and crystalline oxides' values were calculated beforehand in the DFT code, with the same PAW files. A threshold shift is the vacuum step of a blank, which is the same stack with a layer of HfO₂, less this stack's.", "check_against_measurements": "This method missed its check: for six elements, differences between mean shifts were 0.32 V off, where 0.25 was allowed and predicting no change gives 0.44. That supports a large change's direction, and not its size. The other quantities are unchecked. No measured shift was compared for Cs.", "limits": "There is no silicon channel, gate metal or fixed charge, and the layer was put at the interface by hand. The potentials have no explicit long-range electrostatics. PET-MAD's energies favour large dipoles more than r²SCAN's do, so it probably exaggerates differences between layers. The slab's free faces can set its gap. The melt's height is fixed by an assumed volume for each oxide, which the added thickness mostly repeats.", "note": "This is one small glass. Its step scatters from glass to glass by 0.6 to 1.2 V, depending on the layer, so only the mean of many is a prediction. A state's shares are as the DFT code divides it among the atoms, and another division would give other shares.", "zero_of_the_shifts": "The blank only adds HfO₂ to HfO₂, which should shift nothing, yet its vacuum step lies 0.26 ± 0.05 V from that of the stack with no layer, for an unknown cause. So the zero of these shifts is unsure by about that much, and those from the blank were mostly more negative than the measured ones.", "threshold_shift_of_all_cells_V": {"mean": -0.837, "standard_error": 0.093, "cells": 128, "mean_from_the_stack_with_no_layer": -0.572}, "r2SCAN": {"vacuum_step_hafnia_less_silica_eV": 0.051, "slab_gap_eV": 3.759, "highest_filled_state_shares": {"O": 0.95, "Si": 0.0, "Hf": 0.05, "Cs": 0.0, "Ta": 0.0}, "lowest_empty_state_shares": {"O": 0.35, "Si": 0.01, "Hf": 0.03, "Cs": 0.01, "Ta": 0.61}, "threshold_shift_V": -1.621, "largest_force_left_eV_per_angstrom": 0.1, "dopants": {"Cs": {"effective_coordination_number": 6.3, "oxygen_bond_angstrom": 3.258, "share_of_its_oxygens_on_Si": 0.47, "share_of_its_oxygens_on_Hf": 0.33}, "Ta": {"effective_coordination_number": 4.85, "oxygen_bond_angstrom": 1.937, "share_of_its_oxygens_on_Si": 0.26, "share_of_its_oxygens_on_Hf": 0.48}}, "Si_O_Si_bridges": 45, "oxygens_on_one_Si": 6, "O_O_bonds": 0}, "structure_from_the_learned_potentials": {"cell_angstrom": [10.5, 10.5, 30.0], "elements": "O Si Si O O Si Si O O Si O O O O O O Si Si O O O O O Si O O O O O Si O O Si Si Si O O O O O Si O Si O O Si O Si O O O O O O Si Si Si O Si O Si O O O O O Si Si Si O O O O O O O Hf O O Hf Hf O Hf O Hf O O Hf O O O Hf O O Hf O Hf O O Hf O O O O Hf O O O Hf Hf O O O Hf O Hf O Hf O O O Hf O Hf O Hf O O O Hf O O Hf O O Hf O Hf O O O Hf O O O O Cs O O Ta O O O Ta Ta O O O O Cs O Ta O O Ta Ta O O", "tags": "011101101001001000001100111100000101100011010011010001100011010011011000122121121211212112122221111211222212211222212111211221121211122122112122111111111111111111111111", "positions_angstrom": [[3.617, 1.126, 7.397], [0.079, 1.243, 11.803], [7.775, 1.142, 11.786], [7.85, 1.002, 10.156], [2.63, 7.328, 5.57], [5.906, 6.243, 12.531], [2.982, 1.755, 11.533], [6.095, 4.151, 5.807], [1.264, 7.368, 14.765], [1.507, 3.139, 6.193], [9.418, 0.23, 6.024], [1.332, 7.849, 9.733], [2.141, 4.634, 5.954], [0.182, 6.115, 6.016], [6.034, 3.091, 10.222], [10.441, 2.784, 5.86], [6.279, 2.517, 5.997], [1.749, 6.162, 6.346], [7.219, 9.412, 6.876], [8.988, 1.961, 7.947], [3.371, 0.314, 12.165], [9.154, 1.98, 12.168], [2.459, 2.173, 5.296], [8.832, 9.543, 6.976], [6.261, 4.629, 12.391], [3.956, 8.796, 10.565], [8.719, 8.991, 14.283], [3.015, 8.273, 13.033], [9.32, 8.074, 6.58], [2.61, 7.685, 8.666], [4.846, 8.746, 6.337], [6.202, 2.205, 7.596], [6.778, 5.261, 6.798], [6.941, 9.003, 13.309], [9.443, 6.507, 6.952], [10.456, 0.98, 10.19], [6.549, 1.996, 12.423], [1.699, 2.822, 7.788], [9.465, 6.393, 8.583], [7.808, 2.2, 5.546], [9.874, 10.182, 14.27], [5.627, 6.704, 10.998], [3.26, 8.761, 6.113], [7.053, 7.303, 13.068], [5.09, 1.649, 5.281], [9.194, 1.832, 6.322], [2.937, 1.656, 9.913], [3.914, 9.283, 12.151], [9.324, 9.931, 8.475], [0.445, 5.43, 10.597], [3.969, 6.852, 8.979], [2.619, 8.9, 7.591], [6.53, 4.688, 8.297], [0.057, 10.453, 12.799], [5.683, 3.216, 11.788], [3.077, 2.262, 8.424], [6.088, 8.315, 7.243], [6.265, 6.781, 6.753], [0.375, 6.498, 9.506], [1.456, 2.093, 12.041], [3.602, 1.123, 5.766], [4.088, 2.879, 12.014], [8.343, 5.433, 6.453], [1.749, 6.509, 7.954], [9.282, 1.112, 14.887], [4.592, 6.197, 13.46], [5.746, 3.326, 8.674], [9.161, 0.885, 9.191], [4.979, 7.691, 9.941], [5.972, 8.356, 8.876], [3.092, 10.142, 5.263], [4.138, 3.494, 8.524], [4.14, 2.578, 20.848], [0.239, 7.964, 22.713], [0.288, 9.715, 24.668], [9.296, 9.982, 20.579], [1.654, 9.714, 23.193], [5.446, 9.213, 12.586], [6.65, 1.133, 19.102], [6.903, 2.707, 23.212], [10.247, 8.126, 20.647], [5.491, 0.962, 22.723], [7.807, 2.884, 19.403], [3.583, 4.43, 19.422], [9.494, 4.458, 24.304], [8.623, 10.274, 17.023], [8.346, 9.711, 24.733], [0.012, 4.501, 20.546], [7.846, 2.67, 16.988], [8.014, 4.457, 22.925], [6.504, 4.465, 19.168], [6.902, 6.208, 23.211], [3.089, 9.712, 24.728], [8.348, 6.211, 24.733], [1.653, 2.713, 23.191], [6.618, 9.625, 20.825], [5.178, 7.982, 20.624], [1.223, 7.939, 19.388], [9.035, 4.558, 19.037], [6.906, 9.709, 23.207], [1.299, 9.825, 21.063], [4.028, 9.663, 20.806], [5.532, 2.707, 24.684], [5.487, 4.457, 22.725], [1.652, 6.214, 23.193], [2.769, 7.964, 22.909], [8.66, 8.021, 19.211], [8.017, 7.959, 22.92], [9.493, 7.96, 24.303], [5.144, 4.455, 20.664], [6.649, 6.192, 21.165], [5.488, 7.953, 22.725], [8.347, 2.707, 24.737], [9.495, 0.96, 24.302], [5.533, 6.206, 24.684], [2.483, 9.752, 19.311], [0.237, 4.462, 22.712], [5.221, 0.883, 20.561], [2.819, 3.082, 17.223], [1.228, 4.403, 18.802], [0.29, 2.713, 24.669], [2.718, 2.61, 19.333], [6.635, 2.741, 21.095], [4.236, 4.461, 24.306], [5.532, 9.71, 24.674], [2.577, 6.227, 19.294], [9.393, 6.248, 20.905], [2.771, 0.961, 22.907], [9.318, 2.779, 20.836], [4.236, 7.96, 24.306], [4.067, 6.343, 20.799], [9.436, 7.788, 16.608], [0.022, 1.111, 20.584], [2.767, 4.466, 22.909], [0.289, 6.211, 24.67], [7.896, 10.007, 19.048], [0.242, 0.967, 22.711], [4.237, 0.96, 24.304], [6.148, 7.188, 18.983], [1.395, 2.781, 20.995], [8.02, 0.96, 22.917], [7.849, 6.147, 19.541], [3.09, 2.712, 24.72], [3.09, 6.214, 24.725], [6.465, 9.357, 14.846], [3.819, 8.085, 18.806], [4.869, 1.143, 16.052], [6.48, 9.225, 17.57], [0.128, 3.202, 16.428], [3.095, 6.909, 14.452], [0.461, 9.74, 15.351], [1.469, 6.368, 17.262], [2.428, 5.107, 15.132], [5.074, 7.334, 17.361], [9.306, 1.703, 16.735], [1.463, 5.96, 21.007], [9.261, 1.364, 18.745], [1.334, 1.007, 19.074], [7.709, 10.148, 12.38], [9.787, 5.009, 13.161], [4.131, 5.832, 17.479], [1.619, 4.376, 16.761], [3.848, 0.882, 18.965], [1.902, 9.306, 17.377], [7.702, 8.657, 16.171], [0.796, 8.13, 16.457], [3.953, 7.875, 15.751], [6.712, 7.007, 16.326]]}, "structure_after_r2SCAN": {"cell_angstrom": [10.5, 10.5, 30.0], "elements": "O Si Si O O Si Si O O Si O O O O O O Si Si O O O O O Si O O O O O Si O O Si Si Si O O O O O Si O Si O O Si O Si O O O O O O Si Si Si O Si O Si O O O O O Si Si Si O O O O O O O Hf O O Hf Hf O Hf O Hf O O Hf O O O Hf O O Hf O Hf O O Hf O O O O Hf O O O Hf Hf O O O Hf O Hf O Hf O O O Hf O Hf O Hf O O O Hf O O Hf O O Hf O Hf O O O Hf O O O O Cs O O Ta O O O Ta Ta O O O O Cs O Ta O O Ta Ta O O", "tags": "011101101001001000001100111100000101100011010011010001100011010011011000122121121211212112122221111211222212211222212111211221121211122122112122111111111111111111111111", "positions_angstrom": [[3.617, 1.126, 7.397], [0.176, 1.22, 11.757], [7.881, 1.127, 11.788], [7.911, 1.016, 10.156], [2.63, 7.328, 5.57], [6.035, 6.2, 12.459], [3.084, 1.73, 11.526], [6.095, 4.151, 5.807], [1.421, 7.287, 14.699], [1.507, 3.139, 6.193], [9.418, 0.23, 6.024], [1.332, 7.86, 9.725], [2.141, 4.634, 5.954], [0.182, 6.115, 6.016], [6.074, 3.036, 10.197], [10.441, 2.784, 5.86], [6.279, 2.517, 5.997], [1.749, 6.162, 6.346], [7.219, 9.412, 6.876], [8.988, 1.961, 7.947], [3.528, 0.308, 12.155], [9.264, 1.957, 12.153], [2.459, 2.173, 5.296], [8.832, 9.543, 6.976], [6.396, 4.591, 12.316], [3.997, 8.774, 10.573], [8.881, 8.896, 14.162], [3.156, 8.259, 13.031], [9.32, 8.074, 6.58], [2.61, 7.685, 8.666], [4.846, 8.746, 6.337], [6.202, 2.205, 7.596], [6.778, 5.261, 6.798], [7.103, 8.944, 13.242], [9.443, 6.507, 6.952], [10.528, 1.008, 10.134], [6.644, 1.971, 12.413], [1.699, 2.822, 7.788], [9.465, 6.393, 8.583], [7.808, 2.2, 5.546], [10.041, 10.088, 14.167], [5.685, 6.649, 10.936], [3.26, 8.761, 6.113], [7.204, 7.249, 12.955], [5.09, 1.649, 5.281], [9.194, 1.832, 6.322], [2.994, 1.632, 9.904], [4.047, 9.266, 12.156], [9.324, 9.931, 8.475], [0.423, 5.467, 10.634], [3.969, 6.852, 8.979], [2.619, 8.9, 7.591], [6.53, 4.688, 8.297], [0.178, 10.377, 12.674], [5.774, 3.18, 11.769], [3.077, 2.262, 8.424], [6.088, 8.315, 7.243], [6.265, 6.781, 6.753], [0.356, 6.52, 9.531], [1.557, 2.051, 12.027], [3.602, 1.123, 5.766], [4.175, 2.873, 11.995], [8.343, 5.433, 6.453], [1.749, 6.509, 7.954], [9.449, 1.014, 14.776], [4.752, 6.147, 13.416], [5.746, 3.326, 8.674], [9.202, 0.892, 9.186], [4.999, 7.668, 9.94], [5.972, 8.356, 8.876], [3.092, 10.142, 5.263], [4.138, 3.494, 8.524], [4.344, 2.551, 20.721], [0.436, 7.944, 22.583], [0.484, 9.695, 24.538], [9.496, 9.961, 20.462], [1.85, 9.693, 23.063], [5.597, 9.159, 12.516], [6.86, 1.102, 18.982], [7.099, 2.686, 23.081], [10.446, 8.096, 20.517], [5.688, 0.941, 22.593], [8.014, 2.857, 19.272], [3.786, 4.412, 19.305], [9.691, 4.437, 24.173], [8.828, 10.208, 16.931], [8.543, 9.691, 24.603], [0.206, 4.473, 20.427], [8.041, 2.609, 16.852], [8.21, 4.436, 22.795], [6.708, 4.434, 19.03], [7.099, 6.187, 23.081], [3.286, 9.691, 24.597], [8.545, 6.19, 24.603], [1.85, 2.692, 23.06], [6.814, 9.595, 20.695], [5.375, 7.957, 20.51], [1.37, 7.912, 19.192], [9.245, 4.53, 18.913], [7.102, 9.688, 23.077], [1.496, 9.775, 20.918], [4.224, 9.635, 20.671], [5.729, 2.686, 24.554], [5.683, 4.436, 22.595], [1.849, 6.193, 23.063], [2.965, 7.944, 22.779], [8.854, 7.994, 19.09], [8.213, 7.938, 22.79], [9.689, 7.939, 24.173], [5.355, 4.435, 20.536], [6.851, 6.159, 21.032], [5.685, 7.932, 22.594], [8.544, 2.686, 24.606], [9.691, 0.94, 24.172], [5.73, 6.185, 24.554], [2.686, 9.734, 19.173], [0.433, 4.442, 22.582], [5.423, 0.858, 20.436], [3.029, 3.016, 17.108], [1.424, 4.359, 18.67], [0.486, 2.692, 24.539], [2.93, 2.584, 19.22], [6.835, 2.725, 20.957], [4.432, 4.44, 24.175], [5.728, 9.689, 24.544], [2.783, 6.207, 19.185], [9.586, 6.22, 20.778], [2.967, 0.941, 22.777], [9.517, 2.746, 20.709], [4.432, 7.94, 24.175], [4.26, 6.323, 20.682], [9.638, 7.721, 16.499], [0.228, 1.086, 20.462], [2.963, 4.445, 22.779], [0.485, 6.19, 24.54], [8.098, 9.972, 18.949], [0.438, 0.946, 22.581], [4.433, 0.939, 24.174], [6.337, 7.148, 18.876], [1.594, 2.762, 20.867], [8.216, 0.939, 22.786], [8.055, 6.119, 19.413], [3.286, 2.692, 24.59], [3.286, 6.194, 24.594], [6.639, 9.288, 14.779], [4.005, 8.031, 18.676], [5.23, 1.225, 16.038], [6.673, 9.176, 17.467], [0.331, 3.123, 16.297], [3.253, 6.85, 14.409], [0.647, 9.651, 15.225], [1.702, 6.315, 17.137], [2.604, 5.018, 15.026], [5.28, 7.276, 17.252], [9.504, 1.642, 16.615], [1.648, 5.959, 20.866], [9.482, 1.338, 18.613], [1.546, 0.984, 18.952], [7.838, 10.121, 12.332], [9.872, 5.162, 13.312], [4.364, 5.761, 17.336], [1.816, 4.294, 16.656], [4.061, 0.854, 18.838], [2.127, 9.302, 17.239], [7.906, 8.598, 16.091], [1.003, 8.08, 16.395], [4.128, 7.833, 15.675], [6.937, 6.938, 16.242]]}, "run_times": ["melt and quench of 2 cells with the learned potential PET-MAD, 64 runs (168 atoms): 2,110 to 6,771 s each on 4 vCPUs (AMD EPYC, Intel Xeon).", "r²SCAN relaxation, 128 runs (168 atoms): 144 to 1,174 s each on 16 vCPUs (AMD EPYC, Intel Xeon).", "HSE06 single point, 4 runs (168 atoms): 467 to 1,101 s each on 16 vCPUs (AMD EPYC)."]}